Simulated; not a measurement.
{"formula": "HfTaFe2", "space_group": "P4/mmm", "property": "orbital make-up of the electronic states", "method": {"name": "r²SCAN, with Löwdin's projections of the states", "program": "our DFT code", "known_error": "In our tests on 61 crystals, our DFT code and VASP agreed within 0.05 eV on a centre and 1 point on a share nine times in ten, but another choice of orbitals often changes a share by 10 to 60% of itself, and typically moves a centre by 0.1 eV, or by 0.3 for an early metal's d and 0.7 for a metal's p."}, "notes": ["Our DFT code projects the states on free atoms' orbitals, made orthogonal by Löwdin's method, and our own script averages over energy, so counts and shares are approximate.", "A shell's centre is the mean energy of the middle 80% of its filled states, over all its element's atoms, and its marks are the means around their 10% and 90% points. Its count includes its share of the bonds, so a formally empty shell has one too.", "Energies are from the Fermi level, and states are counted down to −12 eV, or −17 for Hf 5d and Ta 5d. A shell may have gaps between its marks, so its centre is a mean and needn't be a level. Weight in a distant band can pull a mark far out, and the centre too.", "Densities of states are of both spins, and are converged to about 5%, except beside narrow peaks and in dips. Those at the Fermi level are averaged over about 0.1 eV, so beside a steep edge they take in its tail.", "The rest of the states lies in shells that aren't named, such as most elements' outer s, or in no orbital, as between the atoms. Most metals' empty p shells aren't projected on, so their neighbours' counts and shares take in part of that weight.", "These states are calculated without spin–orbit coupling, which would split Hf 5d and Ta 5d.", "The remaining notes are on the crystal's structure and ground state.", "r²SCAN puts the magnetic metals Cr, Fe and Co too low in energy beside many of their compounds, so one that has been made can seem unstable, most of all where that element is among its competing phases.", "r²SCAN can give a metal moments that are too large, or that the real one lacks, and can choose the wrong order."], "caution": "The crystal's structure or ground state is in some doubt; see the notes after the results.", "values": {"filled_shells": {"Hf 5d": {"electrons_per_atom": 3.2, "centre_eV": -2.53, "lower_mark_eV": -4.5, "upper_mark_eV": -0.9}, "Ta 5d": {"electrons_per_atom": 4.0, "centre_eV": -2.86, "lower_mark_eV": -4.6, "upper_mark_eV": -1.0}, "Fe 3d": {"electrons_per_atom": 6.9, "centre_eV": -2.02, "lower_mark_eV": -3.7, "upper_mark_eV": -0.8}}, "states_at_the_fermi_level_per_eV_per_atom": 0.59, "mean_states_per_eV_per_atom_in_ranges_from_the_fermi_level": {"−1.5 to 0 eV": 1.05, "−0.3 to 0 eV": 0.48, "0 to 0.3 eV": 0.78, "0 to 1.5 eV": 0.71}, "shares_at_the_fermi_level_percent": {"Fe 3d": 40, "Ta 5d": 25, "Hf 5d": 19, "the rest": 17}, "states_at_the_fermi_level_per_eV_per_atom_of_its_element": {"Hf 5d": 0.44, "Ta 5d": 0.59, "Fe 3d": 0.47}}, "structure": {"cell": {"a": 3.08, "c": 6.284}, "sites": [["Hf", "1a", 0, 0, 0], ["Ta", "1b", 0, 0, 0.5], ["Fe", "2h", 0.5, 0.5, 0.2638]], "relaxed_in": "r²SCAN", "starting_structure": "a calculated one from the Alexandria database"}, "ground_state": {"method": "r²SCAN", "program": "our DFT code", "energy_above_hull_meV_per_atom": 103, "magnetic_order": "antiferromagnetic"}, "notes_on_the_results": {"notes": ["Within 1.5 eV of the Fermi level the density of states, per eV and atom and averaged over about 0.1 eV, is highest (2.04) at the lower end of that range. Within 1.5 eV of the Fermi level it is lowest (0.41) at −0.30 eV.", "The remaining notes are on the crystal's structure and ground state.", "In its magnetic order, a distortion strains the crystal by up to 1.1%, which is averaged out in the structure that is given."]}, "run_times": {"this_property": ["Our DFT code, r²SCAN single point with density of states (8 atoms, 396 k-points, 2,541-point k-mesh for the density of states, spin-polarised): 68 s on 16 vCPUs (AMD EPYC)."]}}